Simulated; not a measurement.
{"material": "amorphous Al₀.₇Ga₀.₃O₁.₅ on 4H-SiC", "family": "amorphous insulators on GaN and silicon carbide", "design": {"channel": "4H-SiC", "host": "Al", "guest": "Ga", "share": 0.3, "nitrogen": 0}, "what": "one periodic stack of amorphous Al₀.₇Ga₀.₃O₁.₅ and 4H-SiC(0001), with two interfaces", "formula": "Al32Ga14C120H24O81Si120", "method": "Quenched from the melt with the learned potential PET-MAD, and partly relaxed in r²SCAN with the channel's inner planes held. The barriers use this stack's line-up, HSE06 edges for the channel, and dielectric-dependent PBE0 edges for the vibrating glass. The channel is two mirrored halves, whose backs are capped with hydrogen and face each other across a gap.", "check_against_measurements": {"summary": "Barriers for holes were compared with 18 photoemission values from three groups, mostly of simple oxides on GaN. A change of insulator within one group's values was 0.63 eV off, against 1.03 eV for predicting no change, but among the metal oxides alone it was hardly better than predicting no change. Barriers for electrons failed the same check (1.6 eV off, no better than no change), and oxynitrides, the interface's own dipole and the other properties are unchecked.", "properties": {"barrier for holes": {"bar": "missed, with an error in a change of 0.63 eV, where 0.5 was allowed and predicting no change gives 1.03", "least_change_taken_as_resolved": "0.65 eV"}}, "failed": {"barrier for electrons": "an error in a change of 1.63 eV, against a bar of 0.50 and 1.60 for predicting no change"}}, "known_limit": "Against 12 measured cases on GaN and SiC, ten of this method's conduction edges were within about 0.8 eV, as often high as low. MgO's was about 3 eV too low, and that of an oxide of Al and Ti 1.5 eV too high. So a change in the barrier for electrons between insulators was no better than predicting none.", "caveats": ["By our own rule, a cell is partly crystallised if its cations' strongest Bragg peak is over half a perfect crystal's. Glassy ones have 0.15 to 0.4 of it, and some lie between.", "The hybrid's gaps of these glasses can miss those of real films by about 2 eV either way. Silica's is 9.9 eV against a measured 8.9 (Afanas'ev and Stesmans, 2000), and MgO's barriers on GaN are 2.3 eV for holes and 0.1 for electrons, against a measured 1.2 and 2.8 (Supardan and colleagues, 2019)."], "against_photoemission": "This very pair wasn't compared. In the check's Al₂O₃ on 4H-SiC, the insulator's conduction edge over the channel's valence edge is 0.82 eV below one group's measured value, and the barrier for holes is 0.71 eV above one group's measured value. This design may miss by another amount.", "quench_ps": 13.8, "partly_crystallised": false, "strongest_bragg_peak_of_the_cations": 0.232, "barriers_ev": {"electrons": 0.39, "holes": 2.681}, "r2scan_gap_at_one_k_point_ev": 3.027, "largest_force_left_ev_angstrom": 0.135, "structure_from_learned_potential": {"lattice_angstrom": [[9.228, 5.328, 0.0], [-9.228, 5.328, 0.0], [0.0, 0.0, 44.481]], "sites_fractional": [["Si", 0.998, 0.5007, 0.615], ["Si", 0.1614, 0.8275, 0.617], ["Si", 0.0008, 0.9989, 0.6166], ["Si", 0.1606, 0.3319, 0.6161], ["Si", 0.3297, 0.6604, 0.6163], ["Si", 0.3322, 0.1654, 0.6157], ["Si", 0.4981, 0.4963, 0.6149], ["Si", 0.6593, 0.824, 0.6174], ["Si", 0.4982, 0.996, 0.6153], ["Si", 0.6599, 0.3265, 0.6162], ["Si", 0.8262, 0.6657, 0.618], ["Si", 0.8314, 0.1655, 0.6151], ["C", 0.1658, 0.6643, 0.6017], ["C", 0.3301, 0.9969, 0.6028], ["C", 0.1658, 0.1675, 0.6021], ["C", 0.3298, 0.4955, 0.6022], ["C", 0.4957, 0.8279, 0.6023], ["C", 0.4978, 0.3307, 0.6013], ["C", 0.662, 0.6634, 0.6013], ["C", 0.8288, 0.995, 0.6036], ["C", 0.6643, 0.1636, 0.6013], ["C", 0.8284, 0.4976, 0.6033], ["C", 0.9963, 0.8299, 0.6026], ["C", 0.997, 0.3322, 0.6014], ["Si", 0.1668, 0.6666, 0.5594], ["Si", 0.3324, 0.9993, 0.5599], ["Si", 0.1667, 0.1671, 0.5596], ["Si", 0.3326, 0.4992, 0.5595], ["Si", 0.4992, 0.8321, 0.5596], ["Si", 0.4998, 0.333, 0.5592], ["Si", 0.6662, 0.6665, 0.5594], ["Si", 0.8321, 0.9985, 0.5602], ["Si", 0.6663, 0.1664, 0.5592], ["Si", 0.8322, 0.4998, 0.5601], ["Si", 0.9991, 0.8325, 0.5601], ["Si", 0.9996, 0.3331, 0.5591], ["C", 0.1667, 0.5, 0.5454], ["C", 0.3333, 0.8333, 0.5454], ["C", 0.1667, 1.0, 0.5454], ["C", 0.3333, 0.3333, 0.5454], ["C", 0.5, 0.6667, 0.5454], ["C", 0.5, 0.1667, 0.5454], ["C", 0.6667, 0.5, 0.5454], ["C", 0.8333, 0.8333, 0.5454], ["C", 0.6667, 1.0, 0.5454], ["C", 0.8333, 0.3333, 0.5454], ["C", 0.0, 0.6667, 0.5454], ["C", 0.0, 0.1667, 0.5454], ["Si", 0.1667, 0.5, 0.5029], ["Si", 0.3333, 0.8333, 0.5029], ["Si", 0.1667, 1.0, 0.5029], ["Si", 0.3333, 0.3333, 0.5029], ["Si", 0.5, 0.6667, 0.5029], ["Si", 0.5, 0.1667, 0.5029], ["Si", 0.6667, 0.5, 0.5029], ["Si", 0.8333, 0.8333, 0.5029], ["Si", 0.6667, 1.0, 0.5029], ["Si", 0.8333, 0.3333, 0.5029], ["Si", 0.0, 0.6667, 0.5029], ["Si", 0.0, 0.1667, 0.5029], ["C", 0.1667, 0.6667, 0.4887], ["C", 0.3333, 0.0, 0.4887], ["C", 0.1667, 0.1667, 0.4887], ["C", 0.3333, 0.5, 0.4887], ["C", 0.5, 0.8333, 0.4887], ["C", 0.5, 0.3333, 0.4887], ["C", 0.6667, 0.6667, 0.4887], ["C", 0.8333, 0.0, 0.4887], ["C", 0.6667, 0.1667, 0.4887], ["C", 0.8333, 0.5, 0.4887], ["C", 0.0, 0.8333, 0.4887], ["C", 0.0, 0.3333, 0.4887], ["Si", 0.1667, 0.6667, 0.4463], ["Si", 0.3333, 0.0, 0.4463], ["Si", 0.1667, 0.1667, 0.4463], ["Si", 0.3333, 0.5, 0.4463], ["Si", 0.5, 0.8333, 0.4463], ["Si", 0.5, 0.3333, 0.4463], ["Si", 0.6667, 0.6667, 0.4463], ["Si", 0.8333, 0.0, 0.4463], ["Si", 0.6667, 0.1667, 0.4463], ["Si", 0.8333, 0.5, 0.4463], ["Si", 0.0, 0.8333, 0.4463], ["Si", 0.0, 0.3333, 0.4463], ["C", 1.0, 0.5, 0.4322], ["C", 0.1667, 0.8333, 0.4322], ["C", 0.0, 0.0, 0.4322], ["C", 0.1667, 0.3333, 0.4322], ["C", 0.3333, 0.6667, 0.4322], ["C", 0.3333, 0.1667, 0.4322], ["C", 0.5, 0.5, 0.4322], ["C", 0.6667, 0.8333, 0.4322], ["C", 0.5, 1.0, 0.4322], ["C", 0.6667, 0.3333, 0.4322], ["C", 0.8333, 0.6667, 0.4322], ["C", 0.8333, 0.1667, 0.4322], ["Si", 1.0, 0.5, 0.3897], ["Si", 0.1667, 0.8333, 0.3897], ["Si", 0.0, 0.0, 0.3897], ["Si", 0.1667, 0.3333, 0.3897], ["Si", 0.3333, 0.6667, 0.3897], ["Si", 0.3333, 0.1667, 0.3897], ["Si", 0.5, 0.5, 0.3897], ["Si", 0.6667, 0.8333, 0.3897], ["Si", 0.5, 1.0, 0.3897], ["Si", 0.6667, 0.3333, 0.3897], ["Si", 0.8333, 0.6667, 0.3897], ["Si", 0.8333, 0.1667, 0.3897], ["C", 0.1667, 0.6667, 0.3755], ["C", 0.3333, 0.0, 0.3755], ["C", 0.1667, 0.1667, 0.3755], ["C", 0.3333, 0.5, 0.3755], ["C", 0.5, 0.8333, 0.3755], ["C", 0.5, 0.3333, 0.3755], ["C", 0.6667, 0.6667, 0.3755], ["C", 0.8333, 0.0, 0.3755], ["C", 0.6667, 0.1667, 0.3755], ["C", 0.8333, 0.5, 0.3755], ["C", 0.0, 0.8333, 0.3755], ["C", 0.0, 0.3333, 0.3755], ["H", 0.1667, 0.6667, 0.3514], ["H", 0.3333, 0.0, 0.3514], ["H", 0.1667, 0.1667, 0.3514], ["H", 0.3333, 0.5, 0.3514], ["H", 0.5, 0.8333, 0.3514], ["H", 0.5, 0.3333, 0.3514], ["H", 0.6667, 0.6667, 0.3514], ["H", 0.8333, 0.0, 0.3514], ["H", 0.6667, 0.1667, 0.3514], ["H", 0.8333, 0.5, 0.3514], ["H", 0.0, 0.8333, 0.3514], ["H", 0.0, 0.3333, 0.3514], ["Si", 0.0084, 0.5042, 0.0016], ["Si", 0.1662, 0.8368, 0.9975], ["Si", 0.0109, 0.0091, 0.0006], ["Si", 0.1734, 0.3415, 0.0011], ["Si", 0.3356, 0.6723, 0.0011], ["Si", 0.3414, 0.1746, 0.9983], ["Si", 0.5055, 0.5062, 0.9992], ["Si", 0.6684, 0.837, 0.0008], ["Si", 0.5027, 0.0021, 0.0001], ["Si", 0.67, 0.3328, 0.0011], ["Si", 0.8376, 0.6721, 0.0005], ["Si", 0.8343, 0.1697, 0.9995], ["C", 0.1686, 0.6733, 0.0147], ["C", 0.334, 0.0035, 0.0123], ["C", 0.1753, 0.1749, 0.014], ["C", 0.3388, 0.5052, 0.0146], ["C", 0.5026, 0.837, 0.0149], ["C", 0.5052, 0.3378, 0.0134], ["C", 0.6709, 0.6703, 0.0141], ["C", 0.8394, 0.0049, 0.0132], ["C", 0.6691, 0.1685, 0.0152], ["C", 0.8372, 0.5031, 0.0136], ["C", 0.0024, 0.8382, 0.014], ["C", 0.0034, 0.3352, 0.0143], ["Si", 0.167, 0.6685, 0.0567], ["Si", 0.333, 0.0004, 0.0557], ["Si", 0.1685, 0.1681, 0.0566], ["Si", 0.3344, 0.5008, 0.0567], ["Si", 0.5002, 0.834, 0.0568], ["Si", 0.5004, 0.3336, 0.0563], ["Si", 0.6672, 0.6671, 0.0566], ["Si", 0.8344, 0.0009, 0.0563], ["Si", 0.6669, 0.1668, 0.0569], ["Si", 0.8339, 0.5005, 0.0567], ["Si", 0.0003, 0.834, 0.0565], ["Si", 0.0005, 0.3334, 0.0568], ["C", 0.1667, 0.5, 0.0706], ["C", 0.3333, 0.8333, 0.0706], ["C", 0.1667, 1.0, 0.0706], ["C", 0.3333, 0.3333, 0.0706], ["C", 0.5, 0.6667, 0.0706], ["C", 0.5, 0.1667, 0.0706], ["C", 0.6667, 0.5, 0.0706], ["C", 0.8333, 0.8333, 0.0706], ["C", 0.6667, 1.0, 0.0706], ["C", 0.8333, 0.3333, 0.0706], ["C", 0.0, 0.6667, 0.0706], ["C", 0.0, 0.1667, 0.0706], ["Si", 0.1667, 0.5, 0.1132], ["Si", 0.3333, 0.8333, 0.1132], ["Si", 0.1667, 1.0, 0.1132], ["Si", 0.3333, 0.3333, 0.1132], ["Si", 0.5, 0.6667, 0.1132], ["Si", 0.5, 0.1667, 0.1132], ["Si", 0.6667, 0.5, 0.1132], ["Si", 0.8333, 0.8333, 0.1132], ["Si", 0.6667, 1.0, 0.1132], ["Si", 0.8333, 0.3333, 0.1132], ["Si", 0.0, 0.6667, 0.1132], ["Si", 0.0, 0.1667, 0.1132], ["C", 0.1667, 0.6667, 0.1274], ["C", 0.3333, 0.0, 0.1274], ["C", 0.1667, 0.1667, 0.1274], ["C", 0.3333, 0.5, 0.1274], ["C", 0.5, 0.8333, 0.1274], ["C", 0.5, 0.3333, 0.1274], ["C", 0.6667, 0.6667, 0.1274], ["C", 0.8333, 0.0, 0.1274], ["C", 0.6667, 0.1667, 0.1274], ["C", 0.8333, 0.5, 0.1274], ["C", 0.0, 0.8333, 0.1274], ["C", 0.0, 0.3333, 0.1274], ["Si", 0.1667, 0.6667, 0.1698], ["Si", 0.3333, 0.0, 0.1698], ["Si", 0.1667, 0.1667, 0.1698], ["Si", 0.3333, 0.5, 0.1698], ["Si", 0.5, 0.8333, 0.1698], ["Si", 0.5, 0.3333, 0.1698], ["Si", 0.6667, 0.6667, 0.1698], ["Si", 0.8333, 0.0, 0.1698], ["Si", 0.6667, 0.1667, 0.1698], ["Si", 0.8333, 0.5, 0.1698], ["Si", 0.0, 0.8333, 0.1698], ["Si", 0.0, 0.3333, 0.1698], ["C", 1.0, 0.5, 0.1838], ["C", 0.1667, 0.8333, 0.1838], ["C", 0.0, 0.0, 0.1838], ["C", 0.1667, 0.3333, 0.1838], ["C", 0.3333, 0.6667, 0.1838], ["C", 0.3333, 0.1667, 0.1838], ["C", 0.5, 0.5, 0.1838], ["C", 0.6667, 0.8333, 0.1838], ["C", 0.5, 1.0, 0.1838], ["C", 0.6667, 0.3333, 0.1838], ["C", 0.8333, 0.6667, 0.1838], ["C", 0.8333, 0.1667, 0.1838], ["Si", 1.0, 0.5, 0.2264], ["Si", 0.1667, 0.8333, 0.2264], ["Si", 0.0, 0.0, 0.2264], ["Si", 0.1667, 0.3333, 0.2264], ["Si", 0.3333, 0.6667, 0.2264], ["Si", 0.3333, 0.1667, 0.2264], ["Si", 0.5, 0.5, 0.2264], ["Si", 0.6667, 0.8333, 0.2264], ["Si", 0.5, 1.0, 0.2264], ["Si", 0.6667, 0.3333, 0.2264], ["Si", 0.8333, 0.6667, 0.2264], ["Si", 0.8333, 0.1667, 0.2264], ["C", 0.1667, 0.6667, 0.2406], ["C", 0.3333, 0.0, 0.2406], ["C", 0.1667, 0.1667, 0.2406], ["C", 0.3333, 0.5, 0.2406], ["C", 0.5, 0.8333, 0.2406], ["C", 0.5, 0.3333, 0.2406], ["C", 0.6667, 0.6667, 0.2406], ["C", 0.8333, 0.0, 0.2406], ["C", 0.6667, 0.1667, 0.2406], ["C", 0.8333, 0.5, 0.2406], ["C", 0.0, 0.8333, 0.2406], ["C", 0.0, 0.3333, 0.2406], ["H", 0.1667, 0.6667, 0.2647], ["H", 0.3333, 0.0, 0.2647], ["H", 0.1667, 0.1667, 0.2647], ["H", 0.3333, 0.5, 0.2647], ["H", 0.5, 0.8333, 0.2647], ["H", 0.5, 0.3333, 0.2647], ["H", 0.6667, 0.6667, 0.2647], ["H", 0.8333, 0.0, 0.2647], ["H", 0.6667, 0.1667, 0.2647], ["H", 0.8333, 0.5, 0.2647], ["H", 0.0, 0.8333, 0.2647], ["H", 0.0, 0.3333, 0.2647], ["O", 0.0077, 0.5045, 0.6522], ["O", 0.1358, 0.4878, 0.6996], ["O", 0.842, 0.2186, 0.8674], ["O", 0.6483, 0.988, 0.6965], ["O", 0.5636, 0.1734, 0.9137], ["Al", 0.3035, 0.48, 0.6803], ["O", 0.3154, 0.3207, 0.6938], ["O", 0.5185, 0.9961, 0.652], ["O", 0.6415, 0.4738, 0.6976], ["O", 0.3524, 0.5442, 0.918], ["O", 0.9024, 0.1094, 0.8069], ["Al", 0.6381, 0.2385, 0.8249], ["O", 0.1568, 0.8131, 0.6531], ["O", 0.1846, 0.6731, 0.8618], ["Al", 0.0205, 0.7916, 0.783], ["O", 0.6544, 0.8384, 0.8249], ["Ga", 0.9025, 0.7384, 0.7259], ["Al", 0.78, 0.4405, 0.7122], ["Al", 0.8476, 0.9358, 0.8234], ["O", 0.5704, 0.4368, 0.9089], ["Al", 0.3835, 0.8099, 0.7665], ["O", 0.1882, 0.0039, 0.7051], ["O", 0.8111, 0.303, 0.8078], ["O", 0.0799, 0.2132, 0.8547], ["O", 0.2801, 0.4804, 0.7481], ["O", 0.682, 0.3289, 0.9632], ["O", 0.1292, 0.451, 0.8183], ["O", 0.9805, 0.4029, 0.7612], ["Al", 0.8472, 0.6269, 0.828], ["Ga", 0.164, 0.13, 0.6779], ["O", 0.7066, 0.0469, 0.9103], ["O", 0.0012, 0.6318, 0.8055], ["Ga", 0.8012, 0.9776, 0.7132], ["Al", 0.5236, 0.4187, 0.797], ["O", 0.7121, 0.4807, 0.8062], ["Ga", 0.4877, 0.8192, 0.6779], ["Al", 0.6569, 0.6476, 0.6781], ["O", 0.6378, 0.3006, 0.8617], ["O", 0.4735, 0.6218, 0.6997], ["Al", 0.6633, 0.1539, 0.6739], ["O", 0.5329, 0.152, 0.7035], ["O", 0.4969, 0.4886, 0.6525], ["O", 0.1465, 0.3442, 0.654], ["Al", 0.654, 0.152, 0.8798], ["Ga", 0.1709, 0.6509, 0.8206], ["O", 0.8525, 0.6703, 0.9622], ["O", 0.3116, 0.3057, 0.8004], ["O", 0.7248, 0.6421, 0.8612], ["O", 0.1418, 0.8358, 0.9613], ["Ga", 0.9201, 0.1133, 0.8847], ["Al", 0.2024, 0.2884, 0.8852], ["Al", 0.8388, 0.792, 0.8892], ["Al", 0.6356, 0.145, 0.7376], ["Al", 0.4704, 0.6031, 0.7413], ["O", 0.953, 0.6169, 0.7044], ["Al", 0.5082, 0.8693, 0.8347], ["O", 0.8182, 0.1662, 0.9631], ["O", 0.6546, 0.7245, 0.9076], ["O", 0.6289, 0.2952, 0.6529], ["Al", 0.2902, 0.3261, 0.761], ["O", 0.4977, 0.4689, 0.7601], ["O", 0.3324, 0.6466, 0.6539], ["Al", 0.1678, 0.1914, 0.9424], ["O", 0.6561, 0.8261, 0.965], ["O", 0.9003, 0.8062, 0.8125], ["O", 0.2883, 0.2172, 0.9087], ["Al", 0.0233, 0.6134, 0.8884], ["O", 0.0485, 0.0244, 0.9637], ["O", 0.8191, 0.3086, 0.696], ["O", 0.514, 0.7704, 0.7548], ["O", 0.018, 0.0156, 0.6523], ["Al", 0.6605, 0.1376, 0.9431], ["Al", 0.7191, 0.4672, 0.8814], ["Al", 0.1419, 0.5205, 0.7415], ["O", 0.1992, 0.9159, 0.7949], ["O", 0.0127, 0.4988, 0.9642], ["Al", 0.4601, 0.257, 0.9247], ["O", 0.2995, 0.4555, 0.8671], ["Ga", 0.9532, 0.2767, 0.8314], ["O", 0.3013, 0.1666, 0.7502], ["O", 0.3217, 0.8106, 0.6983], ["O", 0.5708, 0.0522, 0.8445], ["Al", 0.5233, 0.5639, 0.9259], ["O", 0.5143, 0.509, 0.9631], ["O", 0.3443, 0.1973, 0.9605], ["O", 0.3404, 0.1783, 0.6529], ["O", 0.7144, 0.3352, 0.7478], ["O", 0.8361, 0.1893, 0.6522], ["O", 0.8913, 0.5545, 0.8591], ["Ga", 0.8491, 0.4964, 0.9485], ["O", 0.7704, 0.091, 0.7458], ["Ga", 0.1256, 0.6725, 0.6807], ["O", 0.4907, 0.5335, 0.8232], ["Al", 0.2932, 0.6093, 0.8839], ["O", 0.8798, 0.6249, 0.7596], ["Al", 0.9991, 0.8414, 0.9412], ["O", 0.846, 0.471, 0.9092], ["O", 0.984, 0.7561, 0.9036], ["Al", 0.5812, 0.6763, 0.8479], ["Ga", 0.7205, 0.8989, 0.9292], ["O", 0.4491, 0.0035, 0.7538], ["O", 0.095, 0.2028, 0.7586], ["O", 0.062, 0.2223, 0.9133], ["O", 0.2054, 0.6944, 0.7552], ["Al", 0.8443, 0.4526, 0.7782], ["Al", 0.9807, 0.3505, 0.6738], ["O", 0.9996, 0.09, 0.7075], ["Ga", 0.3449, 0.0794, 0.7809], ["O", 0.0043, 0.8943, 0.7518], ["Al", 0.4885, 0.334, 0.6756], ["O", 0.3171, 0.6635, 0.9656], ["O", 0.5018, 0.2252, 0.8008], ["Ga", 0.9319, 0.2072, 0.7685], ["O", 0.7668, 0.7807, 0.7093], ["O", 0.9019, 0.9199, 0.9204], ["O", 0.6333, 0.7931, 0.6544], ["O", 0.1775, 0.3473, 0.9632], ["O", 0.8664, 0.9382, 0.8643], ["O", 0.4631, 0.7367, 0.8644], ["Al", 0.2007, 0.5206, 0.9428], ["O", 0.8003, 0.6654, 0.6535], ["Al", 0.1122, 0.0682, 0.7365], ["Ga", 0.282, 0.4176, 0.8263], ["Ga", 0.3498, 0.989, 0.7105], ["O", 0.1382, 0.5651, 0.9098], ["O", 0.5143, 0.0126, 0.9641], ["O", 0.3653, 0.7861, 0.8079]]}, "structure_after_r2scan": {"lattice_angstrom": [[9.228, 5.328, 0.0], [-9.228, 5.328, 0.0], [0.0, 0.0, 44.481]], "sites_fractional": [["Si", 0.997, 0.4995, 0.6149], ["Si", 0.1608, 0.8265, 0.617], ["Si", 0.0004, 0.9981, 0.6167], ["Si", 0.16, 0.3308, 0.6157], ["Si", 0.3292, 0.6598, 0.616], ["Si", 0.3316, 0.1641, 0.6156], ["Si", 0.4977, 0.4954, 0.6147], ["Si", 0.6594, 0.8236, 0.6171], ["Si", 0.4977, 0.995, 0.6152], ["Si", 0.6592, 0.3253, 0.616], ["Si", 0.826, 0.6649, 0.6178], ["Si", 0.8308, 0.1646, 0.6149], ["C", 0.1649, 0.6632, 0.6017], ["C", 0.3296, 0.9956, 0.6029], ["C", 0.1653, 0.1664, 0.6021], ["C", 0.3296, 0.4948, 0.6022], ["C", 0.4955, 0.8274, 0.6022], ["C", 0.4971, 0.3297, 0.6013], ["C", 0.6618, 0.6626, 0.6013], ["C", 0.829, 0.9947, 0.6036], ["C", 0.6637, 0.1625, 0.6013], ["C", 0.8278, 0.4966, 0.6034], ["C", 0.996, 0.8293, 0.6027], ["C", 0.9963, 0.3314, 0.6013], ["Si", 0.1667, 0.6665, 0.5595], ["Si", 0.3324, 0.9991, 0.5599], ["Si", 0.1667, 0.1671, 0.5596], ["Si", 0.3326, 0.499, 0.5595], ["Si", 0.4992, 0.832, 0.5597], ["Si", 0.4998, 0.3329, 0.5592], ["Si", 0.6661, 0.6664, 0.5594], ["Si", 0.832, 0.9983, 0.5602], ["Si", 0.6663, 0.1663, 0.5592], ["Si", 0.8321, 0.4997, 0.5602], ["Si", 0.999, 0.8324, 0.5602], ["Si", 0.9996, 0.3331, 0.5591], ["C", 0.1667, 0.5, 0.5454], ["C", 0.3333, 0.8333, 0.5454], ["C", 0.1667, 1.0, 0.5454], ["C", 0.3333, 0.3333, 0.5454], ["C", 0.5, 0.6667, 0.5454], ["C", 0.5, 0.1667, 0.5454], ["C", 0.6667, 0.5, 0.5454], ["C", 0.8333, 0.8333, 0.5454], ["C", 0.6667, 1.0, 0.5454], ["C", 0.8333, 0.3333, 0.5454], ["C", 0.0, 0.6667, 0.5454], ["C", 0.0, 0.1667, 0.5454], ["Si", 0.1667, 0.5, 0.5029], ["Si", 0.3333, 0.8333, 0.5029], ["Si", 0.1667, 1.0, 0.5029], ["Si", 0.3333, 0.3333, 0.5029], ["Si", 0.5, 0.6667, 0.5029], ["Si", 0.5, 0.1667, 0.5029], ["Si", 0.6667, 0.5, 0.5029], ["Si", 0.8333, 0.8333, 0.5029], ["Si", 0.6667, 1.0, 0.5029], ["Si", 0.8333, 0.3333, 0.5029], ["Si", 0.0, 0.6667, 0.5029], ["Si", 0.0, 0.1667, 0.5029], ["C", 0.1667, 0.6667, 0.4887], ["C", 0.3333, 0.0, 0.4887], ["C", 0.1667, 0.1667, 0.4887], ["C", 0.3333, 0.5, 0.4887], ["C", 0.5, 0.8333, 0.4887], ["C", 0.5, 0.3333, 0.4887], ["C", 0.6667, 0.6667, 0.4887], ["C", 0.8333, 0.0, 0.4887], ["C", 0.6667, 0.1667, 0.4887], ["C", 0.8333, 0.5, 0.4887], ["C", 0.0, 0.8333, 0.4887], ["C", 0.0, 0.3333, 0.4887], ["Si", 0.1667, 0.6667, 0.4463], ["Si", 0.3333, 0.0, 0.4463], ["Si", 0.1667, 0.1667, 0.4463], ["Si", 0.3333, 0.5, 0.4463], ["Si", 0.5, 0.8333, 0.4463], ["Si", 0.5, 0.3333, 0.4463], ["Si", 0.6667, 0.6667, 0.4463], ["Si", 0.8333, 0.0, 0.4463], ["Si", 0.6667, 0.1667, 0.4463], ["Si", 0.8333, 0.5, 0.4463], ["Si", 0.0, 0.8333, 0.4463], ["Si", 0.0, 0.3333, 0.4463], ["C", 1.0, 0.5, 0.4322], ["C", 0.1667, 0.8333, 0.4322], ["C", 0.0, 0.0, 0.4322], ["C", 0.1667, 0.3333, 0.4322], ["C", 0.3333, 0.6667, 0.4322], ["C", 0.3333, 0.1667, 0.4322], ["C", 0.5, 0.5, 0.4322], ["C", 0.6667, 0.8333, 0.4322], ["C", 0.5, 1.0, 0.4322], ["C", 0.6667, 0.3333, 0.4322], ["C", 0.8333, 0.6667, 0.4322], ["C", 0.8333, 0.1667, 0.4322], ["Si", 1.0, 0.5, 0.3897], ["Si", 0.1667, 0.8333, 0.3897], ["Si", 0.0, 0.0, 0.3897], ["Si", 0.1667, 0.3333, 0.3897], ["Si", 0.3333, 0.6667, 0.3897], ["Si", 0.3333, 0.1667, 0.3897], ["Si", 0.5, 0.5, 0.3897], ["Si", 0.6667, 0.8333, 0.3897], ["Si", 0.5, 1.0, 0.3897], ["Si", 0.6667, 0.3333, 0.3897], ["Si", 0.8333, 0.6667, 0.3897], ["Si", 0.8333, 0.1667, 0.3897], ["C", 0.1667, 0.6667, 0.3755], ["C", 0.3333, 0.0, 0.3755], ["C", 0.1667, 0.1667, 0.3755], ["C", 0.3333, 0.5, 0.3755], ["C", 0.5, 0.8333, 0.3755], ["C", 0.5, 0.3333, 0.3755], ["C", 0.6667, 0.6667, 0.3755], ["C", 0.8333, 0.0, 0.3755], ["C", 0.6667, 0.1667, 0.3755], ["C", 0.8333, 0.5, 0.3755], ["C", 0.0, 0.8333, 0.3755], ["C", 0.0, 0.3333, 0.3755], ["H", 0.1667, 0.6667, 0.3514], ["H", 0.3333, 0.0, 0.3514], ["H", 0.1667, 0.1667, 0.3514], ["H", 0.3333, 0.5, 0.3514], ["H", 0.5, 0.8333, 0.3514], ["H", 0.5, 0.3333, 0.3514], ["H", 0.6667, 0.6667, 0.3514], ["H", 0.8333, 0.0, 0.3514], ["H", 0.6667, 0.1667, 0.3514], ["H", 0.8333, 0.5, 0.3514], ["H", 0.0, 0.8333, 0.3514], ["H", 0.0, 0.3333, 0.3514], ["Si", 0.0079, 0.5028, 0.0013], ["Si", 0.1661, 0.8352, 0.9975], ["Si", 0.0093, 0.0072, 0.0005], ["Si", 0.1722, 0.3398, 0.001], ["Si", 0.335, 0.6706, 0.0007], ["Si", 0.3403, 0.1729, 0.9985], ["Si", 0.5049, 0.505, 0.999], ["Si", 0.6675, 0.8353, 0.0005], ["Si", 0.5019, 0.0006, 0.9998], ["Si", 0.669, 0.3317, 0.001], ["Si", 0.8367, 0.6707, 0.0005], ["Si", 0.833, 0.1679, 0.9993], ["C", 0.1685, 0.6716, 0.0145], ["C", 0.3338, 0.002, 0.0122], ["C", 0.1738, 0.1732, 0.0139], ["C", 0.3381, 0.5037, 0.0143], ["C", 0.5017, 0.8355, 0.0146], ["C", 0.5044, 0.3368, 0.0134], ["C", 0.6702, 0.6692, 0.014], ["C", 0.8382, 0.0032, 0.0131], ["C", 0.6681, 0.1674, 0.015], ["C", 0.8369, 0.502, 0.0133], ["C", 0.002, 0.8369, 0.0139], ["C", 0.0023, 0.3337, 0.0141], ["Si", 0.167, 0.6684, 0.0565], ["Si", 0.333, 0.0002, 0.0556], ["Si", 0.1684, 0.1681, 0.0565], ["Si", 0.3345, 0.5007, 0.0565], ["Si", 0.5, 0.8338, 0.0566], ["Si", 0.5003, 0.3335, 0.0562], ["Si", 0.6672, 0.667, 0.0564], ["Si", 0.8343, 0.0007, 0.0561], ["Si", 0.6668, 0.1666, 0.0568], ["Si", 0.8338, 0.5004, 0.0565], ["Si", 0.0001, 0.8339, 0.0564], ["Si", 0.0003, 0.3331, 0.0565], ["C", 0.1667, 0.5, 0.0706], ["C", 0.3333, 0.8333, 0.0706], ["C", 0.1667, 1.0, 0.0706], ["C", 0.3333, 0.3333, 0.0706], ["C", 0.5, 0.6667, 0.0706], ["C", 0.5, 0.1667, 0.0706], ["C", 0.6667, 0.5, 0.0706], ["C", 0.8333, 0.8333, 0.0706], ["C", 0.6667, 1.0, 0.0706], ["C", 0.8333, 0.3333, 0.0706], ["C", 0.0, 0.6667, 0.0706], ["C", 0.0, 0.1667, 0.0706], ["Si", 0.1667, 0.5, 0.1132], ["Si", 0.3333, 0.8333, 0.1132], ["Si", 0.1667, 1.0, 0.1132], ["Si", 0.3333, 0.3333, 0.1132], ["Si", 0.5, 0.6667, 0.1132], ["Si", 0.5, 0.1667, 0.1132], ["Si", 0.6667, 0.5, 0.1132], ["Si", 0.8333, 0.8333, 0.1132], ["Si", 0.6667, 1.0, 0.1132], ["Si", 0.8333, 0.3333, 0.1132], ["Si", 0.0, 0.6667, 0.1132], ["Si", 0.0, 0.1667, 0.1132], ["C", 0.1667, 0.6667, 0.1274], ["C", 0.3333, 0.0, 0.1274], ["C", 0.1667, 0.1667, 0.1274], ["C", 0.3333, 0.5, 0.1274], ["C", 0.5, 0.8333, 0.1274], ["C", 0.5, 0.3333, 0.1274], ["C", 0.6667, 0.6667, 0.1274], ["C", 0.8333, 0.0, 0.1274], ["C", 0.6667, 0.1667, 0.1274], ["C", 0.8333, 0.5, 0.1274], ["C", 0.0, 0.8333, 0.1274], ["C", 0.0, 0.3333, 0.1274], ["Si", 0.1667, 0.6667, 0.1698], ["Si", 0.3333, 0.0, 0.1698], ["Si", 0.1667, 0.1667, 0.1698], ["Si", 0.3333, 0.5, 0.1698], ["Si", 0.5, 0.8333, 0.1698], ["Si", 0.5, 0.3333, 0.1698], ["Si", 0.6667, 0.6667, 0.1698], ["Si", 0.8333, 0.0, 0.1698], ["Si", 0.6667, 0.1667, 0.1698], ["Si", 0.8333, 0.5, 0.1698], ["Si", 0.0, 0.8333, 0.1698], ["Si", 0.0, 0.3333, 0.1698], ["C", 1.0, 0.5, 0.1838], ["C", 0.1667, 0.8333, 0.1838], ["C", 0.0, 0.0, 0.1838], ["C", 0.1667, 0.3333, 0.1838], ["C", 0.3333, 0.6667, 0.1838], ["C", 0.3333, 0.1667, 0.1838], ["C", 0.5, 0.5, 0.1838], ["C", 0.6667, 0.8333, 0.1838], ["C", 0.5, 1.0, 0.1838], ["C", 0.6667, 0.3333, 0.1838], ["C", 0.8333, 0.6667, 0.1838], ["C", 0.8333, 0.1667, 0.1838], ["Si", 1.0, 0.5, 0.2264], ["Si", 0.1667, 0.8333, 0.2264], ["Si", 0.0, 0.0, 0.2264], ["Si", 0.1667, 0.3333, 0.2264], ["Si", 0.3333, 0.6667, 0.2264], ["Si", 0.3333, 0.1667, 0.2264], ["Si", 0.5, 0.5, 0.2264], ["Si", 0.6667, 0.8333, 0.2264], ["Si", 0.5, 1.0, 0.2264], ["Si", 0.6667, 0.3333, 0.2264], ["Si", 0.8333, 0.6667, 0.2264], ["Si", 0.8333, 0.1667, 0.2264], ["C", 0.1667, 0.6667, 0.2406], ["C", 0.3333, 0.0, 0.2406], ["C", 0.1667, 0.1667, 0.2406], ["C", 0.3333, 0.5, 0.2406], ["C", 0.5, 0.8333, 0.2406], ["C", 0.5, 0.3333, 0.2406], ["C", 0.6667, 0.6667, 0.2406], ["C", 0.8333, 0.0, 0.2406], ["C", 0.6667, 0.1667, 0.2406], ["C", 0.8333, 0.5, 0.2406], ["C", 0.0, 0.8333, 0.2406], ["C", 0.0, 0.3333, 0.2406], ["H", 0.1667, 0.6667, 0.2647], ["H", 0.3333, 0.0, 0.2647], ["H", 0.1667, 0.1667, 0.2647], ["H", 0.3333, 0.5, 0.2647], ["H", 0.5, 0.8333, 0.2647], ["H", 0.5, 0.3333, 0.2647], ["H", 0.6667, 0.6667, 0.2647], ["H", 0.8333, 0.0, 0.2647], ["H", 0.6667, 0.1667, 0.2647], ["H", 0.8333, 0.5, 0.2647], ["H", 0.0, 0.8333, 0.2647], ["H", 0.0, 0.3333, 0.2647], ["O", 0.0071, 0.5019, 0.6521], ["O", 0.1361, 0.4858, 0.6993], ["O", 0.8414, 0.2165, 0.8673], ["O", 0.6483, 0.9864, 0.6963], ["O", 0.5627, 0.1716, 0.9135], ["Al", 0.3038, 0.4792, 0.6798], ["O", 0.3146, 0.3197, 0.6937], ["O", 0.5185, 0.9944, 0.6519], ["O", 0.6413, 0.4723, 0.6974], ["O", 0.3516, 0.5415, 0.9179], ["O", 0.9021, 0.1062, 0.8067], ["Al", 0.6379, 0.2365, 0.8247], ["O", 0.156, 0.8113, 0.6531], ["O", 0.1827, 0.6695, 0.8616], ["Al", 0.0185, 0.7879, 0.7827], ["O", 0.654, 0.8356, 0.8251], ["Ga", 0.9014, 0.7351, 0.7256], ["Al", 0.7791, 0.4376, 0.7119], ["Al", 0.8471, 0.9327, 0.8233], ["O", 0.5695, 0.4343, 0.9086], ["Al", 0.384, 0.8057, 0.7665], ["O", 0.1888, 0.0027, 0.7049], ["O", 0.8102, 0.2994, 0.8074], ["O", 0.0789, 0.2107, 0.8548], ["O", 0.2803, 0.4769, 0.7477], ["O", 0.6806, 0.3271, 0.963], ["O", 0.1282, 0.4487, 0.8181], ["O", 0.9808, 0.4005, 0.7608], ["Al", 0.8463, 0.6235, 0.8279], ["Ga", 0.1638, 0.1287, 0.6777], ["O", 0.705, 0.0444, 0.9101], ["O", 0.9995, 0.6283, 0.8052], ["Ga", 0.8006, 0.9752, 0.7129], ["Al", 0.5231, 0.4158, 0.797], ["O", 0.7118, 0.4776, 0.8059], ["Ga", 0.4879, 0.8179, 0.6773], ["Al", 0.6563, 0.6459, 0.6777], ["O", 0.638, 0.2991, 0.8615], ["O", 0.4734, 0.6205, 0.6995], ["Al", 0.6627, 0.1521, 0.6735], ["O", 0.5327, 0.1489, 0.7034], ["O", 0.4963, 0.487, 0.6524], ["O", 0.1466, 0.3434, 0.6537], ["Al", 0.6537, 0.1506, 0.8798], ["Ga", 0.1696, 0.6485, 0.8204], ["O", 0.8519, 0.6686, 0.9621], ["O", 0.311, 0.3028, 0.8003], ["O", 0.7247, 0.6398, 0.8611], ["O", 0.1419, 0.8335, 0.9612], ["Ga", 0.9186, 0.1103, 0.8848], ["Al", 0.2016, 0.2856, 0.8852], ["Al", 0.8385, 0.7895, 0.8891], ["Al", 0.6351, 0.1418, 0.7374], ["Al", 0.471, 0.5993, 0.741], ["O", 0.9522, 0.6138, 0.7041], ["Al", 0.5079, 0.8667, 0.8349], ["O", 0.8165, 0.1637, 0.9629], ["O", 0.6539, 0.7223, 0.9074], ["O", 0.6273, 0.293, 0.6527], ["Al", 0.2902, 0.323, 0.7609], ["O", 0.4976, 0.4652, 0.7599], ["O", 0.3321, 0.6458, 0.6537], ["Al", 0.1673, 0.1891, 0.9425], ["O", 0.6561, 0.824, 0.9646], ["O", 0.8985, 0.8022, 0.8122], ["O", 0.2885, 0.2159, 0.9087], ["Al", 0.0218, 0.6102, 0.8884], ["O", 0.047, 0.0217, 0.9635], ["O", 0.8185, 0.3063, 0.6958], ["O", 0.5143, 0.7659, 0.7549], ["O", 0.0175, 0.0148, 0.6524], ["Al", 0.659, 0.1355, 0.9431], ["Al", 0.7194, 0.4651, 0.8814], ["Al", 0.1422, 0.5174, 0.7412], ["O", 0.198, 0.9116, 0.7943], ["O", 0.0117, 0.497, 0.9639], ["Al", 0.4598, 0.2554, 0.925], ["O", 0.2968, 0.4525, 0.867], ["Ga", 0.9522, 0.2738, 0.8313], ["O", 0.3003, 0.163, 0.7502], ["O", 0.3217, 0.8086, 0.6978], ["O", 0.5706, 0.0501, 0.8444], ["Al", 0.5228, 0.5614, 0.9258], ["O", 0.514, 0.5068, 0.9628], ["O", 0.3429, 0.1947, 0.9607], ["O", 0.3399, 0.1775, 0.6528], ["O", 0.714, 0.332, 0.7474], ["O", 0.8351, 0.1882, 0.652], ["O", 0.8914, 0.5515, 0.8588], ["Ga", 0.8477, 0.494, 0.9486], ["O", 0.7704, 0.0888, 0.7458], ["Ga", 0.125, 0.6701, 0.6802], ["O", 0.4906, 0.531, 0.8233], ["Al", 0.292, 0.6067, 0.8839], ["O", 0.8787, 0.6214, 0.7592], ["Al", 0.9992, 0.8389, 0.9413], ["O", 0.8452, 0.4684, 0.9092], ["O", 0.984, 0.7541, 0.9035], ["Al", 0.5805, 0.6734, 0.8482], ["Ga", 0.7206, 0.897, 0.929], ["O", 0.4491, 0.999, 0.7536], ["O", 0.095, 0.1998, 0.7586], ["O", 0.0608, 0.2186, 0.9132], ["O", 0.2063, 0.6911, 0.7549], ["Al", 0.8437, 0.4492, 0.778], ["Al", 0.9804, 0.3483, 0.6736], ["O", 0.9991, 0.0878, 0.7075], ["Ga", 0.3446, 0.076, 0.7808], ["O", 0.0031, 0.8908, 0.7515], ["Al", 0.4878, 0.3326, 0.6753], ["O", 0.3165, 0.6614, 0.9652], ["O", 0.501, 0.2223, 0.8007], ["Ga", 0.9323, 0.2053, 0.7685], ["O", 0.7663, 0.7783, 0.709], ["O", 0.9016, 0.9174, 0.9202], ["O", 0.6329, 0.7914, 0.6541], ["O", 0.1764, 0.3449, 0.963], ["O", 0.8666, 0.9359, 0.8641], ["O", 0.4618, 0.7336, 0.8644], ["Al", 0.1997, 0.5182, 0.9427], ["O", 0.8004, 0.6645, 0.6534], ["Al", 0.1115, 0.0651, 0.7364], ["Ga", 0.2811, 0.415, 0.8262], ["Ga", 0.3497, 0.9866, 0.7101], ["O", 0.1366, 0.5619, 0.9097], ["O", 0.5124, 0.0107, 0.9638], ["O", 0.3657, 0.7827, 0.8078]]}, "definitions": "The barrier for holes is the channel's valence edge less the insulator's, and that for electrons is the insulator's conduction edge less the channel's. By our own rule, the glass's valence edge passes over one filled level for every 20 anions, which in oxides usually puts it 0.2 to 0.7 eV under the highest, and with nitrogen can put it further. Its conduction edge passes over up to as many empty levels that are spread over fewer than ten atoms.", "run_times": ["r²SCAN and HSE06 on the channel's crystal (8 atoms): 8 s on 16 vCPUs (Intel Xeon).", "melt, quench and vibrations of the glass with PET-MAD, 6 runs (125 atoms): 1,809 to 3,033 s each on 4 vCPUs (AMD EPYC, Intel Xeon).", "r²SCAN relaxation of the glass in the DFT code, 6 runs (125 atoms): 130 to 569 s each on 16 vCPUs (AMD EPYC).", "levels of the glass in the DFT code, once with HSE06 and twice with dielectric-dependent PBE0, 6 runs (125 atoms): 205 to 572 s each on 16 vCPUs (AMD EPYC, Intel Xeon).", "melt and quench of the insulator on the channel with PET-MAD, 10 runs (295 atoms): 1,167 to 4,394 s each on 16 vCPUs (AMD EPYC).", "r²SCAN relaxation of the stack in the DFT code, 10 runs (391 atoms): 156 to 462 s each on 16 vCPUs (AMD EPYC, Intel Xeon)."]}